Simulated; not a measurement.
{"formula": "RhCu2Al3", "space_group": "P-3m1", "property": "relaxed structure and formation energy", "method": {"name": "r²SCAN", "program": "dft", "known_error": "On alloys and other crystals with few anions or none in our tests, it missed measured formation enthalpies by 0.05 eV per atom and volumes by 1.5% on average. Its competing phases and elements may have used any of our builds. Put on one zero, their energies agreed within 0.13 meV per atom in nine of ten, but about one magnetic run in fifty ended in another state."}, "notes": ["A learned potential took the relaxation's first steps, and DFT finished it. No distortion of lower symmetry was looked for, except any that an order of spins or orbitals brings, so the crystal may be unstable against one.", "The hull is built from a list of measured and predicted phases of these elements, in the same method. Most of those were relaxed by a learned potential and then loosely by DFT, which in a few left the potential's cell as it was.", "In our tests the cohesive energies of 22 transition metals missed by 0.4 eV per atom on average, and a compound carries its elements' errors in proportion.", "The states at the Fermi level are averaged over about 0.1 eV.", "A label such as Al1 counts that element's sites, in the structure's order.", "The formation energy is relative to fcc Rh, fcc Cu and fcc Al.", "Our list of phases has no other structure of this formula, so none was compared."], "structure": {"cell": {"a": 4.184, "c": 5.161}, "sites": [["Rh", "1a", 0, 0, 0], ["Cu", "2d", "1/3", "2/3", 0.3207], ["Al", "1b", 0, 0, 0.5], ["Al", "2d", "1/3", "2/3", 0.8281]], "relaxed_in": "r²SCAN", "before_relaxation": {"source": "a calculated one from the Alexandria database", "space_group": "P-3m1", "cell": {"a": 4.216, "c": 5.223}, "sites": [["Rh", "1a", 0, 0, 0], ["Cu", "2d", "1/3", "2/3", 0.3227], ["Al", "1b", 0, 0, 0.5], ["Al", "2d", "1/3", "2/3", 0.829]]}}, "values": {"formation_energy_eV_per_atom": -0.56, "energy_above_hull_meV_per_atom": 22, "cohesive_energy_eV_per_atom": 4.56, "band_gap_eV": 0.0, "states_at_fermi_level_per_eV_per_atom": 0.21, "unenhanced_sommerfeld_coefficient_mJ_per_K2_per_mol_of_atoms": 0.5, "density_g_per_cm3": 6.6, "volume_Å3_per_atom": 13.04, "magnetic_order": "none", "dimensions_of_bonding": 3, "is_polar": false, "nearest_neighbours_Å": {"Cu–Al": 2.53, "Rh–Al": 2.57}, "neighbours": {"Rh": "8 Al (6 at 2.57 and 2 at 2.58 Å) and 6 Cu at 2.93 Å", "Cu": "8 Al at 2.53 to 2.62 Å and 3 Rh at 2.93 Å", "Al1": "2 Rh at 2.58 Å, 6 Cu at 2.59 Å and 6 Al at 2.95 Å", "Al2": "5 Cu (3 at 2.53, 1 at 2.54 and 1 at 2.62 Å), 3 Rh at 2.57 Å and 6 Al (3 at 2.95 and 3 at 3.00 Å)"}, "shortest_distances_of_other_pairs_Å": {"Cu–Cu": 3.04}, "lowest_mixture_of_other_formulas": [{"formula": "RhCuAl2", "space_group": "Cmme", "share_of_atoms": 0.667, "formation_energy_eV_per_atom": -0.754, "structure_is_by_analogy": true}, {"formula": "CuAl", "space_group": "C2/m", "share_of_atoms": 0.333, "formation_energy_eV_per_atom": -0.238, "structure_is_from": "the Materials Project"}], "energy_above_that_mixture_meV_per_atom": 22}, "notes_on_the_results": {"notes": ["No lower state came from starting with parallel or opposed spins."]}, "run_times": {"relaxation_and_ground_state": ["The learned potential PET-MAD, first guess at the structure, which DFT may not use (6 atoms): 11 s on 4 vCPUs (AMD EPYC).", "r²SCAN single point, 9 runs: from 5 s (6 atoms, 525 k-points, light settings) to 16 s (12 atoms, 243 k-points, spin-polarised, light settings) on 4 vCPUs (AMD EPYC), summing to 76 s.", "r²SCAN single point, 2 runs (12 atoms, 288 k-points, spin-polarised, light settings): 10 to 11 s each on 16 vCPUs (AMD EPYC).", "r²SCAN relaxation (6 atoms, 486 k-points, 5 steps): 10 s on 4 vCPUs (AMD EPYC).", "r²SCAN single point with band energies (6 atoms, 800 k-points, bands at 330 k-points): 10 s on 4 vCPUs (AMD EPYC).", "Together these used 13 vCPU-minutes."]}}